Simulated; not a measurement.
{"series": "dissociative adsorption, as the crystal changes (reaction: SnCl₄(g) → SnCl₃* + Cl*; face: (110); cover of the other sites: H; site: two bonded surface atoms)", "what_changes": "the crystal", "about": "These values are gathered from the members' own records, and the series may have further members that aren't given here. A pair of members is compared in the methods that have both. The methods disagree on it if two put it in opposite orders, each by more than any stated margin, and it's otherwise too close to tell if one is within that margin. Signs are counted likewise. A percentage is null where the mean size is within the margin. Agreement between methods doesn't show that they're right.", "quantities": [{"quantity": "the largest rise on the whole way from the reactants to the products, any desorption included, in eV", "methods_and_checks": ["Plane-wave PAW DFT on slabs in the DFT code, with no zero-point terms. A learned potential proposed the structures, r²SCAN+rVV10 converged them, and any other method is a single point on those. This sort of step missed our check against measurements. Against 3 measured activation energies of hydrides' and HCl's sticking on Si(001) and Ge(001), with zero-point terms added and the lowest of our mechanisms for each, r²SCAN+rVV10 was off by 0.33 eV on average (98% of their mean size), and too low in each. On the same structures the error was 0.26 eV (77%) in HSE06-D3(BJ), 0.21 eV (62%) in rev-vdW-DF2, 0.19 eV (57%) in RPBE. An apparent activation energy of sticking is only a rough measure of the saddle's energy from the gas. RPBE has no dispersion term, so can put a state that dispersion binds, as it does a large adsorbed molecule, far too high. The methods' agreement is therefore also counted without it. A value “on a cluster” is a hybrid's on the slab, corrected to the named method on a cluster that is cut from it, and so isn't independent of that hybrid's."], "members": [{"member": "Ge, at two bonded surface atoms (bare Ge and bare Ge)", "note": "No saddle was found.", "r²SCAN+rVV10": 0.0}, {"member": "Si, at two bonded surface atoms (bare Si and bare Si)", "note": "No saddle was found.", "r²SCAN+rVV10": 0.0}]}, {"quantity": "the reaction energy, in eV", "methods_and_checks": ["Plane-wave PAW DFT on slabs in the DFT code, with no zero-point terms. A learned potential proposed the structures, r²SCAN+rVV10 converged them, and any other method is a single point on those. This sort of step missed our check against measurements. Against 3 measured activation energies of hydrides' and HCl's sticking on Si(001) and Ge(001), with zero-point terms added and the lowest of our mechanisms for each, r²SCAN+rVV10 was off by 0.33 eV on average (98% of their mean size), and too low in each. On the same structures the error was 0.26 eV (77%) in HSE06-D3(BJ), 0.21 eV (62%) in rev-vdW-DF2, 0.19 eV (57%) in RPBE. An apparent activation energy of sticking is only a rough measure of the saddle's energy from the gas. RPBE has no dispersion term, so can put a state that dispersion binds, as it does a large adsorbed molecule, far too high. The methods' agreement is therefore also counted without it. A value “on a cluster” is a hybrid's on the slab, corrected to the named method on a cluster that is cut from it, and so isn't independent of that hybrid's."], "members": [{"member": "Ge, at two bonded surface atoms (bare Ge and bare Ge)", "r²SCAN+rVV10": -2.43, "HSE06-D3(BJ)": -2.69, "rev-vdW-DF2": -2.11, "RPBE": -1.09, "ωB97M-V on a cluster": -2.6}, {"member": "Si, at two bonded surface atoms (bare Si and bare Si)", "r²SCAN+rVV10": -3.17, "CCSD(T) on a cluster": -3.26, "HSE06-D3(BJ)": -3.38, "rev-vdW-DF2": -2.99, "RPBE": -1.89, "ωB97M-V on a cluster": -3.31}], "agreement": {"margin": 0.03, "all methods but RPBE and ωB97M-V on a cluster and CCSD(T) on a cluster": {"on_each_member's_sign": {"agree": 2, "disagree": 0}, "on_each_pair's_order": {"agree": 1, "disagree": 0}}, "all methods": {"on_each_member's_sign": {"agree": 2, "disagree": 0}, "on_each_pair's_order": {"agree": 1, "disagree": 0}}, "HSE06-D3(BJ) against r²SCAN+rVV10": {"on_each_member's_sign": {"agree": 2, "disagree": 0}, "on_each_pair's_order": {"agree": 1, "disagree": 0}, "mean_difference": -0.235, "mean_absolute_difference_as_percent_of_the_mean_size": 8.4, "mean_absolute_difference_in_changes_between_members_as_percent_of_their_mean_size": 6.8}, "rev-vdW-DF2 against r²SCAN+rVV10": {"on_each_member's_sign": {"agree": 2, "disagree": 0}, "on_each_pair's_order": {"agree": 1, "disagree": 0}, "mean_difference": 0.25, "mean_absolute_difference_as_percent_of_the_mean_size": 8.9, "mean_absolute_difference_in_changes_between_members_as_percent_of_their_mean_size": 18.9}, "RPBE against r²SCAN+rVV10": {"on_each_member's_sign": {"agree": 2, "disagree": 0}, "on_each_pair's_order": {"agree": 1, "disagree": 0}, "mean_difference": 1.31, "mean_absolute_difference_as_percent_of_the_mean_size": 46.8, "mean_absolute_difference_in_changes_between_members_as_percent_of_their_mean_size": 8.1}, "ωB97M-V on a cluster against r²SCAN+rVV10": {"on_each_member's_sign": {"agree": 2, "disagree": 0}, "on_each_pair's_order": {"agree": 1, "disagree": 0}, "mean_difference": -0.155, "mean_absolute_difference_as_percent_of_the_mean_size": 5.5, "mean_absolute_difference_in_changes_between_members_as_percent_of_their_mean_size": 4.1}}}]}